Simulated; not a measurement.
{"formula": "Zr4NiAu", "space_group": "P4/mcc", "property": "optical response and colour of a metal", "method": {"name": "r²SCAN", "program": "dft", "known_error": "In our tests on 21 metals, its reflectance near 633 nm missed the measured one by 4 percentage points in the median, but by 19 to 28 in copper, TiN and AuAl₂, and in an earlier test by 38 in VN."}, "notes": ["The spectrum is that of independent particles, without local fields or spin–orbit coupling. The free electrons' damping isn't calculated, but taken as 0.1 eV. The transitions between bands are smeared by 0.1 eV, and their lifetimes, which would smooth peaks and dips, are left out.", "A reflectance is a flat surface's at normal incidence, and the colour is that of its mirror reflection in daylight. They and ε are means over polarisations. The film is free-standing and has that mean ε, and the sunlight is AM1.5G. The sphere is far smaller than the wavelength, and a value for a range is a mean over photon energy.", "The lowest plasmon is taken as the first energy at which ε₁ rises through zero with an ε₂ under 2, or under 5 if that zero is sharp. The strongest peak of energy loss can lie far higher. Over 8 eV ε₁ often grazes zero, so the plasmon can be many eV wide, and another zero could have counted. Its energy hasn't been tested against measurement."], "values": {"unscreened_plasma_energy_of_free_electrons_eV": 2.49, "least_unscreened_plasma_energy_over_polarisations_eV": 2.26, "polarisation_of_plasmon_and_onset": "along c", "lowest_plasmon_eV": 15.62, "interband_onset_eV": null, "reflectance_percent": {"450 nm": 53, "550 nm": 60, "633 nm": 64, "650 nm": 65}, "permittivity_at_633_nm": {"ε1": -9.6, "ε2": 20}, "interband_ε2": {"0.5 eV": 150, "0.75 eV": 78, "1 eV": 60, "1.25 eV": 39, "1.5 eV": 28, "2 eV": 19, "3 eV": 13, "5 eV": 7.3}, "plasmonic_quality_−ε1/ε2_at_633_nm": 0.49, "colour_CIELAB": {"L*": 82, "a*": 2, "b*": 6, "C*": 7}, "sunlight_absorbed_by_an_opaque_piece_percent": 34, "daylight_through_a_10_nm_film_percent": 26, "width_of_hyperbolic_range_eV": 0.0, "absorption_of_a_small_sphere_in_water_um2_per_um3": {"400 to 700 nm": 17, "700 to 1350 nm": 3.9}, "mean_interband_ε2_from_800_to_2500_nm": 63}, "structure": {"cell": {"a": 6.634, "c": 5.405}, "sites": [["Zr", "8m", 0.1483, 0.3291, 0], ["Ni", "2a", 0, 0, 0.25], ["Au", "2c", 0.5, 0.5, 0.25]], "relaxed_in": "r²SCAN", "starting_structure": "a calculated one from the Alexandria database"}, "ground_state": {"method": "r²SCAN", "program": "dft", "energy_above_hull_meV_per_atom": 58, "magnetic_order": "none"}, "notes_on_the_results": {"notes": ["The free electrons' plasma energy is 2.49 eV (2.3 across c and 2.9 along c). The plasmon is given for light polarised along c, where the crystal conducts best. That polarisation's ε₁ first rises through zero at 0.17 eV, but with an ε₂ of 352 that is too damped to count as a plasmon. The lowest zero that is sharp, or has little loss, is the plasmon at 15.62 eV.", "For light polarised along c, the ε₂ of the transitions between bands is already over 1 at 0.3 eV, the lowest energy that is looked at, so no onset is given. A clear window, in which it stays under 1 just above the plasmon, is looked for only where the plasmon lies under 5 eV.", "At 633 nm, depending on the polarisation, it reflects 61% across c and 70% along c, a contrast of 9 points.", "The absorption of a small sphere of it in water has no strong, clear peak between 0.5 and 5 eV, but rises to 69 μm² per μm³ by 5 eV. The sphere's plasmon needs ε₁ near −3.5 and a small ε₂.", "From 0.32 eV to 0.41 eV, ε₁ is negative for one polarisation and positive for another. But to count as hyperbolic it has to be larger in size than ε₂ in both, and no such range is 0.05 eV wide. Within that stretch it comes nearest at 0.38 eV, where ε is 17 + 207i across c and −17 + 196i along c."]}, "run_times": {"this_property": ["r²SCAN single point with independent-particle optics (12 atoms, 250 k-points, 205 bands, k·p interpolation between the k-points): 3.3 min on 4 vCPUs (Intel Xeon)."]}}